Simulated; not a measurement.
{"formula": "CaNi4Zn", "space_group": "P-6m2", "property": "magnetocrystalline anisotropy and orbital moments", "method": {"name": "r²SCAN with spin–orbit coupling, in the projected form, by second variation, summed by tetrahedra, without the spins' canting", "program": "dft", "known_error": "On 20 ferromagnetic metals in our tests, given their measured structures and orders, it had the measured easy direction for 16 and the anisotropy constant within a factor of two for 10, but another order can reverse its sign. r²SCAN has no unique form for spins that can tilt. On 60 random magnets with small cells, in the DFT code but with smearing, older PAW data and coarser k-meshes, the spin–orbit part in its multicollinear form, which we trust less, differed from the projected form's by a median of 21%, and had the other sign for 6."}, "notes": ["The anisotropy is for 0 K, and includes the dipolar energy. We haven't tested the orbital moments against measurements.", "An element's sites are numbered as they come in the structure."], "caution": "The crystal's structure or ground state is in some doubt; see the notes after the results.", "structure": {"cell": {"a": 4.966, "c": 3.898}, "sites": [["Ca", "1a", 0, 0, 0], ["Ni", "1c", "1/3", "2/3", 0], ["Ni", "3k", 0.498, 0.502, 0.5], ["Zn", "1e", "2/3", "1/3", 0]], "relaxed_in": "r²SCAN", "starting_structure": "a calculated one, made by putting other elements into a structure from the Materials Project or the Crystallography Open Database and relaxing it with the learned potential PET-OMat"}, "values": {"anisotropy_constant_MJ_per_m3": -0.32, "anisotropy_energy_meV_per_magnetic_atom": -0.041, "easy_plane_at_right_angles_to": "c", "direction_is_clear_of_the_k_point_error": true, "spin_magnetisation_T": 0.16, "orbital_moments_μB": {"spins along c": {"Ni1": 0.028, "Ni2": 0.031}, "spins along a": {"Ni1": 0.04, "Ni2": 0.027}}}, "ground_state": {"method": "r²SCAN", "program": "dft", "energy_above_hull_meV_per_atom": 0, "magnetic_order": "ferromagnetic"}, "notes_on_the_results": {"notes": ["Spin–orbit coupling is added to the collinear state by second variation. In r²SCAN the spin moments within atomic spheres are Ca −0.03, Ni1 0.45, Ni2 0.33 μB.", "The spins lie in the plane at right angles to c. Along c they cost 0.041 meV per magnetic atom more, so K = −0.319 MJ/m³, to within about 0.074 from the k-points and how they are summed.", "In meV per magnetic atom, the energy along a less that along c is made of −0.0227 from spin–orbit coupling in second variation with smearing, −0.0192 from removing the smearing and +0.0004 from the dipolar fields between the atoms (without a sample's shape). Half the change in each element's spin–orbit energy is Ca −0.0001, Ni −0.0230, Zn +0.0011. That splits what two elements cause together equally between them, and would add up to the first part if second order were exact. The shares leave out what removing the smearing adds, so they are at best a rough guide to which element causes the anisotropy.", "Orbital moments are means over a site's atoms, projected on orthogonalised (Löwdin) atomic orbitals, in second variation, and positive where parallel to the atom's spin.", "The anisotropy field 2|K|/M would be 4.9 T, but no field, magnetic hardness or energy product is given as a value where μ₀M is under 0.2 T.", "The dipolar part is summed over the spin density of the run without spin–orbit coupling. It leaves out each atom's field on itself, taking an atom to be all the points that lie nearest to it.", "In its projected form, r²SCAN sees the spin density only along the direction that is being tested, so a tilt of the spins away from that direction has no exchange field. Symmetry lets the spins cant when they lie along some of these directions. The projected form leaves out the energy of that canting, which can exceed the whole anisotropy, and reverse its sign.", "The finest k-mesh has 17,280 points. The directions' energies are summed on it by tetrahedra, which have no smearing but converge more slowly with the k-mesh. The density, the spin and orbital moments and the elements' shares have a Gaussian smearing of 0.1 eV. The PAW data and the cutoff, of 528 eV, are the defaults of the DFT code.", "The remaining notes are on the crystal's structure and ground state.", "DFT often gives a metal weak moments that the real one lacks, so this one's may not be real."]}, "run_times": {"this_property": ["r²SCAN single point (6 atoms, 640 k-points, spin-polarised): 32 s on 4 vCPUs (Intel Xeon).", "NumPy and SciPy, dipolar sum over the spin density: 4 s on 4 vCPUs (Intel Xeon).", "r²SCAN single point with force-theorem magnetic anisotropy, continued from the converged state, 2 runs (6 atoms, 640 k-points, spin-polarised): 3.6 min (5,120-point k-mesh for the non-self-consistent bands) and 6.9 min (17,280-point k-mesh for the non-self-consistent bands) on 4 vCPUs (Intel Xeon).", "Together these used 45 vCPU-minutes."]}}